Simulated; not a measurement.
{"formula": "La2Pd4ZnGe3", "space_group": "P-4m2", "property": "optical response and colour of a metal", "method": {"name": "r²SCAN", "program": "dft", "known_error": "In our tests on 21 metals, its reflectance near 633 nm missed the measured one by 4 percentage points in the median, but by 19 to 28 in copper, TiN and AuAl₂, and in an earlier test by 38 in VN."}, "notes": ["The spectrum is that of independent particles, without local fields or spin–orbit coupling. The free electrons' damping isn't calculated, but taken as 0.1 eV. The transitions between bands are smeared by 0.1 eV, and their lifetimes, which would smooth peaks and dips, are left out.", "A reflectance is a flat surface's at normal incidence, and the colour is that of its mirror reflection in daylight. They and ε are means over polarisations. The film is free-standing and has that mean ε, and the sunlight is AM1.5G. The sphere is far smaller than the wavelength, and a value for a range is a mean over photon energy.", "r²SCAN misplaces the f levels of La, so the transitions from or to them are unreliable.", "The lowest plasmon is taken as the first energy at which ε₁ rises through zero with an ε₂ under 2, or under 5 if that zero is sharp. The strongest peak of energy loss can lie far higher. Over 8 eV ε₁ often grazes zero, so the plasmon can be many eV wide, and another zero could have counted. Its energy hasn't been tested against measurement."], "values": {"unscreened_plasma_energy_of_free_electrons_eV": 3.96, "least_unscreened_plasma_energy_over_polarisations_eV": 3.21, "polarisation_of_plasmon_and_onset": "across c", "lowest_plasmon_eV": 12.83, "interband_onset_eV": null, "reflectance_percent": {"450 nm": 41, "550 nm": 48, "633 nm": 53, "650 nm": 54}, "permittivity_at_633_nm": {"ε1": -2.8, "ε2": 13}, "interband_ε2": {"0.5 eV": 89, "0.75 eV": 46, "1 eV": 24, "1.25 eV": 19, "1.5 eV": 17, "2 eV": 13, "3 eV": 8.1, "5 eV": 6.8}, "plasmonic_quality_−ε1/ε2_at_633_nm": 0.21, "colour_CIELAB": {"L*": 76, "a*": 0, "b*": 9, "C*": 9}, "sunlight_absorbed_by_an_opaque_piece_percent": 41, "daylight_through_a_10_nm_film_percent": 35, "width_of_hyperbolic_range_eV": 0.0, "absorption_of_a_small_sphere_in_water_um2_per_um3": {"400 to 700 nm": 24, "700 to 1350 nm": 7.0}, "mean_interband_ε2_from_800_to_2500_nm": 33}, "structure": {"cell": {"a": 4.378, "c": 10.109}, "sites": [["La", "2g", 0, 0.5, 0.2508], ["Pd", "1a", 0, 0, 0], ["Pd", "1b", 0.5, 0.5, 0], ["Pd", "2g", 0, 0.5, 0.6249], ["Zn", "1c", 0.5, 0.5, 0.5], ["Ge", "1d", 0, 0, 0.5], ["Ge", "2g", 0, 0.5, 0.8709]], "relaxed_in": "r²SCAN", "starting_structure": "a calculated one from the Alexandria database"}, "ground_state": {"method": "r²SCAN", "program": "dft", "energy_above_hull_meV_per_atom": 14, "magnetic_order": "none"}, "notes_on_the_results": {"notes": ["The free electrons' plasma energy is 3.96 eV (4.3 across c and 3.2 along c). The plasmon is given for light polarised across c, where the crystal conducts best. That polarisation's ε₁ first rises through zero at 3.20 eV, but with an ε₂ of 7.8 that is too damped to count as a plasmon. The lowest zero that is sharp, or has little loss, is the plasmon at 12.83 eV.", "For light polarised across c, the ε₂ of the transitions between bands is already over 1 at 0.3 eV, the lowest energy that is looked at, so no onset is given. A clear window, in which it stays under 1 just above the plasmon, is looked for only where the plasmon lies under 5 eV.", "At 633 nm, depending on the polarisation, it reflects 50% across c and 57% along c, a contrast of 7 points.", "The absorption of a small sphere of it in water has no strong, clear peak between 0.5 and 5 eV, but rises to 65 μm² per μm³ by 5 eV. The sphere's plasmon needs ε₁ near −3.5 and a small ε₂.", "From 5.08 eV to 5.96 eV, ε₁ is negative for one polarisation and positive for another, and that is the widest of several such stretches. But to count as hyperbolic it has to be larger in size than ε₂ in both, and no such range is 0.05 eV wide. Within that stretch it comes nearest at 5.68 eV, where ε is 0.83 + 6.0i across c and −0.78 + 5.6i along c."]}, "run_times": {"this_property": ["r²SCAN single point with independent-particle optics (10 atoms, 294 k-points, 147-point k-mesh for the optics, 179 bands, k·p interpolation between the k-points): 1.7 min on 4 vCPUs (AMD EPYC)."]}}